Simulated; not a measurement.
{"formula": "La6Si2BiTe3", "space_group": "C2/m", "property": "relaxed structure and formation energy", "method": {"name": "r²SCAN+rVV10", "program": "dft"}, "notes": ["A learned potential took the relaxation's first steps, and DFT finished it. No distortion of lower symmetry was looked for, except any that an order of spins or orbitals brings, so the crystal may be unstable against one.", "The values with spin–orbit coupling rest on a further run, with no atom moved. All the others leave it out.", "The hull is built from a list of measured and predicted phases of these elements, in the same method. Most of those were relaxed by a learned potential and then loosely by DFT, which in a few left the potential's cell as it was.", "Without spin–orbit coupling, which lowers free atoms of Tl, Pb, Bi and Po, the cohesive energy is too high.", "The states at the Fermi level are averaged over about 0.1 eV.", "A label such as La1 counts that element's sites, in the structure's order.", "The formation energy is relative to double hcp La, diamond Si, rhombohedral Bi and trigonal Te.", "Our list of phases has no other structure of this formula, so none was compared."], "values": {"formation_energy_eV_per_atom": -1.455, "energy_above_hull_meV_per_atom": 14, "cohesive_energy_eV_per_atom": 5.21, "band_gap_eV": 0.0, "states_at_fermi_level_per_eV_per_atom": 0.24, "unenhanced_sommerfeld_coefficient_mJ_per_K2_per_mol_of_atoms": 0.57, "density_g_per_cm3": 6.15, "volume_Å3_per_atom": 33.35, "magnetic_order": "none", "formation_energy_with_spin_orbit_eV_per_atom": -1.451, "band_gap_with_spin_orbit_eV": 0.0, "states_at_fermi_level_with_spin_orbit_per_eV_per_atom": 0.25, "dimensions_of_bonding": 3, "is_polar": false, "nearest_neighbours_Å": {"La–Si": 3.04, "La–Bi": 3.22, "La–Te": 3.23}, "neighbours": {"La1": "2 Si at 3.08 Å, 3 Te (1 at 3.26 and 2 at 3.35 Å) and 1 Bi at 3.26 Å", "La2": "3 Si (1 at 3.08 and 2 at 3.11 Å) and 3 Te at 3.35 Å", "La3": "1 Si at 3.04 Å, 2 Bi at 3.22 Å and 3 Te (2 at 3.23 and 1 at 3.34 Å)", "Si": "6 La (1 at 3.04, 3 at 3.08 and 2 at 3.11 Å) [octahedron, angles 86 to 94°]", "Bi": "6 La (4 at 3.22 and 2 at 3.26 Å) [octahedron, angles 84 to 96°]", "Te1": "6 La (4 at 3.23 and 2 at 3.35 Å) [TeLa₆ octahedron, angles 84 to 96°]", "Te2": "6 La (1 at 3.26, 1 at 3.34 and 4 at 3.35 Å) [TeLa₆ octahedron, angles 84 to 95°]"}, "lowest_mixture_of_other_formulas": [{"formula": "La3SiTe2", "space_group": "Fddd", "share_of_atoms": 0.7, "formation_energy_eV_per_atom": -1.576, "structure_is_from": "Alexandria"}, {"formula": "La6Bi5Te", "space_group": "C2/m", "share_of_atoms": 0.2, "formation_energy_eV_per_atom": -1.417, "structure_is_from": "Alexandria"}, {"formula": "LaSi", "space_group": "Cmcm", "share_of_atoms": 0.1, "formation_energy_eV_per_atom": -0.824, "structure_is_from": "the Materials Project"}], "energy_above_that_mixture_meV_per_atom": 14}, "structure": {"cell": {"a": 19.871, "b": 4.52, "c": 9.172, "beta": 103.74}, "sites": [["La", "4i", 0.1686, 0, 0.1064], ["La", "4i", 0.173, 0, 0.5694], ["La", "4i", 0.4901, 0, 0.7459], ["Si", "4i", 0.3326, 0, 0.6656], ["Bi", "2a", 0, 0, 0], ["Te", "2c", 0, 0, 0.5], ["Te", "4i", 0.3369, 0, 0.1663]], "relaxed_in": "r²SCAN+rVV10", "before_relaxation": {"source": "a calculated one from the Alexandria database", "space_group": "C2/m", "cell": {"a": 19.882, "b": 4.529, "c": 9.182, "beta": 103.58}, "sites": [["La", "4i", 0.1691, 0, 0.1073], ["La", "4i", 0.1731, 0, 0.5693], ["La", "4i", 0.49, 0, 0.7449], ["Si", "4i", 0.3323, 0, 0.665], ["Bi", "2a", 0, 0, 0], ["Te", "2c", 0, 0, 0.5], ["Te", "4i", 0.337, 0, 0.1663]]}}, "notes_on_the_results": {"notes": ["Through its 3 Te, each La shares edges with 3 La, and corners with 9 La (La–Te–La 84 to 180°). That count leaves out Si and Bi.", "No lower state came from starting with parallel spins."], "on_the_method": {"known_error": "On compounds with a large volume per atom in our tests, it missed measured formation enthalpies by 0.06 eV per atom and volumes by 1.7% on average. Its competing phases and elements may have used any of our builds. Put on one zero, their energies agreed within 0.13 meV per atom in nine of ten, but about one magnetic run in fifty ended in another state."}}, "run_times": {"relaxation_and_ground_state": ["The learned potential PET-MAD, first guess at the structure, which DFT may not use (12 atoms): 20 s on 4 vCPUs (AMD EPYC).", "r²SCAN+rVV10 single point (12 atoms, 24 k-points, spin-polarised): 21 s on 4 vCPUs (AMD EPYC).", "r²SCAN+rVV10 single point, 4 runs (12 atoms): from 10 s (96 k-points, light settings) to 19 s (240 k-points) on 16 vCPUs (AMD EPYC), summing to 58 s.", "r²SCAN+rVV10 relaxation (12 atoms, 96 k-points, 4 steps): 21 s on 16 vCPUs (AMD EPYC).", "r²SCAN+rVV10 single point with band energies (12 atoms, 135 k-points, bands at 178 k-points): 21 s on 16 vCPUs (AMD EPYC).", "r²SCAN+rVV10 single point with density of states (12 atoms, 80 k-points, 640-point k-mesh for the density of states): 27 s on 16 vCPUs (AMD EPYC).", "r²SCAN+rVV10+SOC single point with density of states (12 atoms, 80 k-points, 640-point k-mesh for the density of states): 1.9 min on 16 vCPUs (AMD EPYC).", "Together these used 67 vCPU-minutes."]}}